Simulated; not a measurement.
{"formula": "YCuAl", "space_group": "P-62m", "property": "Raman spectrum", "method": {"name": "harmonic modes at Γ, from force constants by perturbation theory in r²SCAN", "program": "The DFT code, with our own scripts for the modes and their symmetries", "known_error": "In our tests on 8 metals, half of 23 measured Raman lines were met within 2.1%, but three were 13 to 15% off."}, "notes": ["The lines' areas aren't calculated.", "The k-points can move a metal's low modes far: in our tests a denser mesh raised one by half in one metal, and made a large imaginary one real in another."], "caution": "Some of these results are doubtful; see the notes after them.", "structure": {"cell": {"a": 7.034, "c": 3.995}, "sites": [["Y", "3f", 0.4147, 0, 0], ["Cu", "1a", 0, 0, 0], ["Cu", "2d", "1/3", "2/3", 0.5], ["Al", "3g", 0.7668, 0, 0.5]], "relaxed_in": "r²SCAN", "starting_structure": "a calculated one from the Materials Project"}, "values": {"lines_allowed_by_symmetry": 10, "strongest_line_cm-1": null, "strongest_line_percent_of_area": null, "strongest_line_efficiency_1e-9_per_cm_per_sr": null, "total_efficiency_1e-9_per_cm_per_sr": null, "lines": [{"frequency_cm-1": 110, "symmetry": "E′", "kinetic_energy_and_motion": "Cu 52%, Y 41%"}, {"frequency_cm-1": 124, "symmetry": "E″", "kinetic_energy_and_motion": "Y 100%"}, {"frequency_cm-1": 124, "symmetry": "A1′", "kinetic_energy_and_motion": "Y 98%"}, {"frequency_cm-1": 137, "symmetry": "E′", "kinetic_energy_and_motion": "Cu 99%"}, {"frequency_cm-1": 158, "symmetry": "E′", "kinetic_energy_and_motion": "Cu 59%, Y 41%"}, {"frequency_cm-1": 167, "symmetry": "E′", "kinetic_energy_and_motion": "Cu 50%, Y 45%"}, {"frequency_cm-1": 232, "symmetry": "E′", "kinetic_energy_and_motion": "Al 75%, Y 23%"}, {"frequency_cm-1": 247, "symmetry": "E″", "kinetic_energy_and_motion": "Al 100%"}, {"frequency_cm-1": 251, "symmetry": "E′", "kinetic_energy_and_motion": "Al 97%"}, {"frequency_cm-1": 280, "symmetry": "A1′", "kinetic_energy_and_motion": "Al 98%"}], "optical_modes_by_where_symmetry_allows_them": {"Raman": "2A1′ + 2E″", "infrared": "3A2″", "Raman and infrared": "6E′", "neither Raman nor infrared": "A1″ + 2A2′"}}, "ground_state": {"method": "r²SCAN", "program": "dft", "energy_above_hull_meV_per_atom": 0, "magnetic_order": "none"}, "notes_on_the_results": {"notes": ["In r²SCAN the crystal has no gap, so any laser would be in resonance.", "A separate calculation of its harmonic spectrum, by frozen waves, found no imaginary mode at its own wavevectors.", "The remaining notes are on the crystal's structure and ground state.", "Learned potentials relaxed some other structures of this formula and put them higher, and DFT didn't calculate them, so one may still be lower."]}, "run_times": {"this_property": ["r²SCAN DFPT Γ-point phonons with their ground state (9 atoms, 637 k-points): 9.4 min on 16 vCPUs (AMD EPYC)."]}}